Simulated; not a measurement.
{"formula": "Rb2IrCl4F2", "space_group": "C2/m", "property": "band gap", "method": {"name": "HSE06, without phonons or spin–orbit coupling", "program": "The DFT code (and the DFT code for the ground state's spin–orbit coupling)", "known_error": "In our one test on a magnet of a 4d or 5d metal HSE06's gap was about 2 eV wider than the measured one, and in 44 magnetic insulators of 3d metals it missed by 0.7 eV on average."}, "notes": ["The least direct gap is taken within one spin.", "Spin–orbit coupling, which is left out, may change this gap.", "An atomic sphere holds only a third to three quarters of a 4d or 5d ion's spin.", "Coordinates of k are in the reciprocal axes of the conventional cell.", "The remaining notes are on the crystal's structure and ground state.", "The magnetic orders were compared without spin–orbit coupling, which is strong on Ir, and can change which is lowest.", "r²SCAN+rVV10 can choose the wrong magnetic order, or give one to a crystal that really has none."], "caution": "The crystal's structure or ground state is in some doubt; see the notes after the results.", "values": {"band_gap_eV": 1.63, "gap_type": "indirect", "valence_top_at": "zone-boundary point k = (1, 0, 0)", "conduction_bottom_at": "zone-boundary point k = (0, 0, 0.5)", "least_direct_gap_eV": 1.79, "least_direct_gap_at": "zone-boundary point k = (0, 0, 0.5)", "band_gap_with_spin_orbit_eV": null, "sizes_of_the_largest_moments_within_atomic_spheres_μB": {"Ir": 0.52}}, "structure": {"cell": {"a": 11.464, "b": 6.818, "c": 6.922, "beta": 126.6}, "sites": [["Rb", "4i", 0.2494, 0, 0.7071], ["Ir", "2a", 0, 0, 0], ["Cl", "8j", 0.0278, 0.2406, 0.7915], ["F", "4i", 0.2075, 0, 0.2549]], "relaxed_in": "r²SCAN+rVV10", "starting_structure": "a calculated one from the Alexandria database"}, "ground_state": {"method": "r²SCAN+rVV10", "program": "The DFT code, and the DFT code for spin–orbit coupling, in r²SCAN's locally collinear form", "energy_above_hull_meV_per_atom": 28, "band_gap_eV": 0.26, "band_gap_with_spin_orbit_eV": 0.54, "magnetic_order": "ferromagnetic", "kind_of_order_is_decided_in_this_method": false}, "notes_on_the_results": {"notes": ["Both edges belong to the minority spin.", "HSE06 with spin–orbit coupling isn't set up here for magnets. The change that the coupling makes in r²SCAN+rVV10 would leave a gap of 1.91 eV, but what it does to this partly filled shell there needn't hold in HSE06.", "The remaining notes are on the crystal's structure and ground state.", "The magnetic order is undecided, since the lowest states are too close to rank with confidence.", "The gap depends on the order: in r²SCAN+rVV10 and on the same k-points, another state, with opposed spins and no net moment, has a gap that is 0.12 eV wider.", "Spin–orbit coupling takes the ground state's largest spin moment from 0.49 to 0.02 μB.", "The two runs' gaps are 0.57 eV with the coupling and 0.28 eV without it, and the gap that is given adds that change to the ground state's own.", "With spin–orbit coupling, Ir's spin density can point many ways within each atom, and r²SCAN has no unique form for that. The run with it takes the locally collinear form, which follows the spin's direction at each point. The gap and Ir's spin can depend strongly on that choice, and on the code. The projected form, which is the DFT code's default and takes only the spin along one axis, tends to give narrower gaps, and the multicollinear form wider ones. None is known to be the most accurate."]}, "run_times": {"this_property": ["HSE06 single point with band energies, 2 runs (9 atoms, 3×3×3 k-mesh, bands at 5 k-points, spin-polarised): 31 to 39 s each on 16 vCPUs (Intel Xeon)."]}}